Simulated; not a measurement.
{"formula": "Y2Ir3AuGe4", "space_group": "P-4m2", "property": "Mössbauer parameters", "of": {"nucleus": "193Ir"}, "method": {"name": "r²SCAN", "program": "dft", "known_error": "These runs use's own PAW data, which differ from the ground state's."}, "notes": ["Spin–orbit coupling is left out, which can move the gradients at and beside Ir and Au. In our tests it moved some heavy elements' by next to nothing, and Bi's in Bi₂Se₃ by over half."], "caution": "Some of these results are doubtful; see the notes after them.", "structure": {"cell": {"a": 4.237, "c": 10.162}, "sites": [["Y", "2g", 0, 0.5, 0.2613], ["Ir", "1a", 0, 0, 0], ["Ir", "2g", 0, 0.5, 0.6246], ["Au", "1b", 0.5, 0.5, 0], ["Ge", "1c", 0.5, 0.5, 0.5], ["Ge", "1d", 0, 0, 0.5], ["Ge", "2g", 0, 0.5, 0.8589]], "relaxed_in": "r²SCAN", "starting_structure": "a calculated one from the Alexandria database"}, "values": {"sites": {"Ir1": {"isomer_shift_mm_per_s": -0.62, "quadrupole_splitting_mm_per_s": -2.03, "Vzz_1e21_V_per_m2": -13.2, "asymmetry": 0, "Vzz_axis": "along c"}, "Ir2": {"isomer_shift_mm_per_s": 0.71, "quadrupole_splitting_mm_per_s": -0.21, "Vzz_1e21_V_per_m2": -1.28, "asymmetry": 0.72, "Vzz_axis": "at right angles to c"}}, "mean_isomer_shift_mm_per_s": 0.27}, "ground_state": {"method": "r²SCAN", "program": "dft", "energy_above_hull_meV_per_atom": 77, "magnetic_order": "none"}, "notes_on_the_results": {"notes": ["The parameters are for atoms at rest. Velocities are for the γ ray of 73 keV. The splitting has the sign of eQVzz, for the ground level's tabulated quadrupole moment Q of +751 mb (Stone, IAEA, INDC(NDS)-0833, 2021). A site's number counts its element's sites in the structure's order.", "At Ir2, a coarser mesh of k-points changes the quadrupole splitting by 0.01 mm/s.", "By Löwdin's projections in the DFT code, Ir1's d orbitals hold 8.17 electrons, and dxy + dx²−y² − (dxz + dyz)/2 − dz² is −0.11, with z along the axis of Vzz; Ir2's d orbitals hold 8.15 electrons, and dxy + dx²−y² − (dxz + dyz)/2 − dz² is +0.04, with z along the axis of Vzz. These counts move charge from anions to cations, so they compare only between sites with like neighbours, and to about 0.03 electron. A positive imbalance makes Vzz more positive, but uneven p orbitals, which aren't counted, often outweigh it.", "The isomer shift is against Ir metal, from the density at the nucleus by a straight line that is fitted to the measured shifts of 7 sites. So few sites make the known error itself unsure, and five of them are complex ions, which we calculated in salts of our own choice."]}, "run_times": {"this_property": ["r²SCAN single point with electric field gradients (10 atoms, 2,250 k-points): 2.0 min on 4 vCPUs (Intel Xeon).", "r²SCAN single point with electric field gradients on a coarser k-mesh as a check (10 atoms, 1,024 k-points): 85 s on 4 vCPUs (Intel Xeon).", "r²SCAN single point (10 atoms, 486 k-points): 39 s on 4 vCPUs (AMD EPYC).", "Together these used 16 vCPU-minutes."]}}